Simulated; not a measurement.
{"formula": "Pb2(BO3)F", "space_group": "P6_3/m", "property": "Bader charges", "method": {"name": "r²SCAN, with Bader's analysis of the density", "program": "our DFT code", "known_error": "In our tests on over 100 crystals, our DFT code's and VASP's mean charges of an element differed by 0.01 e in the median, and by about 0.3 e at most, in perchlorates, where our DFT code's match a calculation with all the electrons."}, "notes": ["A Bader charge is not an oxidation state: in a salt it's usually smaller, and in an alloy it also counts how the atoms share the space.", "Our own script averages the atoms' charges, and gives any maximum of the density on a bond between two like atoms of a non-metal or metalloid to those atoms.", "The values leave out spin–orbit coupling.", "The remaining notes are on the crystal's structure and ground state.", "The gap in r²SCAN is typically 20 to 30% too narrow, by our tests.", "With spin–orbit coupling a gap in r²SCAN is usually too narrow, so it needn't be nearer the real one than the gap without."], "caution": "The crystal's structure or ground state is in some doubt; see the notes after the results.", "structure": {"cell": {"a": 7.292, "c": 14.668}, "sites": [["Pb", "12i", 0.0118, 0.3252, 0.1065], ["B", "6h", 0.0071, 0.6414, 0.25], ["O", "6h", 0.0014, 0.4489, 0.25], ["O", "12i", 0.0072, 0.7318, 0.1674], ["F", "2b", 0, 0, 0], ["F", "4f", "1/3", "2/3", 0.0705]], "relaxed_in": "r²SCAN", "starting_structure": "a measured one from the Crystallography Open Database"}, "values": {"mean_charges_e": {"Pb": 1.44, "B": 2.41, "O": -1.48, "F": -0.83}, "mean_basin_volumes_Å3": {"Pb": 24.4, "B": 1.6, "O": 15.7, "F": 15.2}}, "ground_state": {"method": "r²SCAN", "program": "our DFT code", "energy_above_hull_meV_per_atom": 0, "magnetic_order": "none"}, "notes_on_the_results": {"notes": ["The remaining notes are on the crystal's structure and ground state.", "The ground state's band edges weren't searched for again with spin–orbit coupling, so its gap with that may be too wide."]}, "run_times": {"this_property": ["Our DFT code, r²SCAN single point with Bader charges (42 atoms, 75 k-points): 24 s on 16 vCPUs (AMD EPYC)."]}}